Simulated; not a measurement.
{"formula": "Mg2ZnAs2", "space_group": "P3m1", "property": "refractive index and optical absorption", "method": {"name": "r²SCAN by independent particles, moved to HSE06's gap, without excitons, local fields, phonons or spin–orbit coupling", "program": "dft", "known_error": "In our tests on 54 crystals with direct gaps over 1.2 eV, it missed the refractive index measured below the gap by 3% on average, while Abbe numbers were about a quarter too high, and absorption near the edge was often only half the measured."}, "notes": ["The onsets share the error of HSE06's gap. In our tests on 150 semiconductors to which it gave 1 to 4 eV, HSE06 missed the measured gap by 0.3 eV on average, and was up to about 1 eV too narrow in ionic ones."], "caution": "Some of these results are doubtful; see the notes after them.", "values": {"refractive_index_at_long_wavelengths": 3.25, "electronic_permittivity": 10.6, "refractive_index_at_589_nm": 3.79, "refractive_index_at_589_nm_by_polarisation": {"across c": 3.73, "along c": 3.91}, "birefringence_at_long_wavelengths": 0.097, "birefringence_at_589_nm": 0.18, "abbe_number": null, "onset_of_direct_absorption_at_1_per_μm_eV": 1.55, "onset_above_band_gap_eV": 0.42, "onset_of_direct_absorption_at_10_per_μm_eV": 2.52, "direct_absorption_at_589_nm_per_μm": 3.3, "efficiency_of_an_ideal_solar_cell_0.5_μm_thick_by_direct_absorption_percent": 20.3}, "structure": {"cell": {"a": 4.142, "c": 6.735}, "sites": [["Mg", "1a", 0, 0, 0], ["Mg", "1b", "1/3", "2/3", 0.3626], ["Zn", "1c", "2/3", "1/3", 0.7362], ["As", "1a", 0, 0, 0.6083], ["As", "1c", "2/3", "1/3", 0.1384]], "relaxed_in": "r²SCAN", "starting_structure": "a calculated one from the Materials Project"}, "ground_state": {"method": "r²SCAN", "program": "dft", "energy_above_hull_meV_per_atom": 9, "magnetic_order": "none"}, "notes_on_the_results": {"notes": ["Every transition is moved up by 0.22 eV, which makes the least direct gap 1.42 eV, as in HSE06. The band gap in HSE06 is 1.14 eV, and without phonons nothing is absorbed between the two.", "The transition across r²SCAN's least direct gap, at Γ, is allowed: its Kane energy 2|p|²/m is 3.21 eV, as a mean over polarisations (0.00 across c and 9.6 along c). Another strong transition lies only 0.09 eV higher, and isn't counted.", "The polarisations' onsets lie close together: their spread, from where one reaches 1 per μm to where all do, is 0.03 eV.", "Up to 8 eV, the mean ε₂, smoothed, has a peak of 20 at 4.0 eV.", "Light of 589 nm lies above the direct gap, so the index there is the real part of a complex one, which we haven't tested and which can change fast with the wavelength. The mean index rises by 0.7870 from 656 to 486 nm, for an Abbe number of 3.6, which doesn't count, since the crystal absorbs at or near those wavelengths.", "Sunlight (AM1.5G) offers 43.1 mA/cm² above the band gap of 1.14 eV, of which a film 500 nm thick on a mirror, with no reflection at its front, absorbs 26.6 by direct transitions. With only the radiative loss of a perfect absorber with that gap, a film's efficiency would be 20.3%.", "Spin–orbit coupling, which is left out, narrows the band gap by 0.07 eV, and may move the onsets by as much.", "The remaining notes are on the crystal's structure and ground state.", "At its size, the gap in r²SCAN is typically 20 to 40% too narrow, by our tests, and can be under half the real one."]}, "run_times": {"this_property": ["HSE06 single point with band energies (5 atoms, 196 k-points, bands at 4 k-points): 15 s on 16 vCPUs (AMD EPYC).", "r²SCAN single point with independent-particle optics, 2 runs (5 atoms, 240 k-points): 10 s (1 k-point for the optics, 8 empty bands) and 3.1 min (20 empty bands) on 4 vCPUs (AMD EPYC).", "Together these used 17 vCPU-minutes."]}}